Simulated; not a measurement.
{"formula": "K2SiF6", "space_group": "P6_3mc", "property": "surface energy and band edges", "of": {"face": "(1 0 -1 0)", "termination": "half a plane of K, with F at 0.24 Å beneath it as cut"}, "method": {"name": "r²SCAN on a slab, with HSE06 for the band edges that are marked so", "program": "dft", "known_error": "In our tests on ten faces, ionisation energies were on average 0.4 eV off in HSE06 and 0.8 in r²SCAN, and up to 1.1 and 1.7 too low (MgO), and seven faces' affinities 0.3 and 0.4 eV off on average, and up to 0.9 and 1.2; the surface energy is untested."}, "notes": ["The cut leaves half of one plane on each side, and a face that ends in a whole plane can have very different values.", "The cut breaks 31.3 K–F (2.78 to 3.03 Å) bonds per nm², for the two new faces together.", "The slab is bare and stoichiometric. A learned potential (PET-OMat) chose its cut and starting positions, from which r²SCAN relaxed it, with its middle held. A reconstruction may have been missed.", "The remaining notes are on the crystal's structure and ground state.", "The gap of a halide in r²SCAN is typically 25 to 35% too narrow, by our tests."], "caution": "Some of these results are doubtful; see the notes after them.", "values": {"surface_energy_J_per_m2": 0.31, "ionisation_energy_eV": 7.69, "electron_affinity_eV": -0.93, "ionisation_energy_hse06_eV": 8.84, "electron_affinity_hse06_eV": -1.13, "tensile_surface_stress_averaged_over_directions_N_per_m": -0.3, "outer_atoms_move_out_from_slab_middle_A": {"K": -0.32}}, "structure": {"cell": {"a": 5.596, "c": 9.142}, "sites": [["K", "2a", 0, 0, 0], ["K", "2b", "1/3", "2/3", 0.2214], ["Si", "2b", "1/3", "2/3", 0.8393], ["F", "6c", 0.1887, 0.8113, 0.7351], ["F", "6c", 0.4756, 0.5244, 0.9479]], "relaxed_in": "r²SCAN", "starting_structure": "a measured one from the Crystallography Open Database", "slab": {"atoms": 90, "thickness_A": 24.2, "surface_cell": {"a": 5.6, "b": 9.14, "gamma": 90.0}}}, "ground_state": {"method": "r²SCAN", "program": "dft", "energy_above_hull_meV_per_atom": 0, "magnetic_order": "none"}, "notes_on_the_results": {"notes": ["The slab's lowest empty level lies 1.2 eV below the crystal's conduction band. It isn't counted as a state of the face, since it is bound by under 0.7 eV, if at all, and so probably spreads into the vacuum.", "The gap is wider than any in our tests, so the band edges may be off by more than in those."]}, "run_times": {"this_property": ["The learned potential PET-OMat, first guess at the structure, which DFT may not use (18 atoms): 12 s on 4 vCPUs (AMD EPYC).", "The learned potential PET-OMat, screening and relaxations of candidate slabs, 5 runs (at most 128 atoms): from 2.3 min to 8.4 min (both of those: 1 face) on 16 vCPUs (AMD EPYC), summing to 27 min.", "r²SCAN single point, 10 runs (cell with vacuum): from 16 s (54 atoms, 16 k-points) to 2.2 min (162 atoms, 6 k-points) on 16 vCPUs (Intel Xeon), summing to 11 min.", "r²SCAN single point, 6 runs: from 7 s to 35 s (both of those: 18 atoms, 48 k-points) on 4 vCPUs (Intel Xeon), summing to 1.8 min.", "r²SCAN relaxation in a fixed cell, 6 runs (cell with vacuum): from 35 s (54 atoms, 6 k-points, 5 steps) to 2.6 min (108 atoms, 4 k-points, 6 steps) on 16 vCPUs, summing to 9.2 min.", "r²SCAN single point with band energies, 3 runs (cell with vacuum): from 2.2 min (90 atoms, 12 k-points, bands at 18 k-points) to 10 min (162 atoms, 6 k-points, bands at 12 k-points) on 16 vCPUs (Intel Xeon), summing to 15 min.", "r²SCAN single point with band energies, 2 runs (18 atoms, bands at 1 k-point): 6 s (32 k-points) and 7 s (48 k-points) on 4 vCPUs (Intel Xeon).", "HSE06 single point, 4 runs: from 22 s (18 atoms, 32 k-points) to 3.3 min (108 atoms, 2 k-points, cell with vacuum) on 16 vCPUs (Intel Xeon), summing to 8.4 min.", "Together these used 19 vCPU-hours.", "These runs were for 5 cuts of its faces together."]}}